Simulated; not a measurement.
{"formula": "PdInSn", "space_group": "Fmmm", "property": "Mössbauer parameters", "of": {"nucleus": "119Sn"}, "method": {"name": "r²SCAN", "program": "dft", "known_error": "In our tests its isomer shifts missed 27 measured ones by 0.12 mm/s on average, and its splittings were typically a quarter off, and too large for tin(II)."}, "notes": ["The parameters are for atoms at rest. Velocities are for the γ ray of 23.87 keV. The splitting has the sign of eQVzz, for the excited level's tabulated quadrupole moment Q of −132 mb (Stone, IAEA, INDC(NDS)-0833, 2021).", "The isomer shift is against CaSnO₃ or SnO₂, from the density at the nucleus by a straight line that is fitted to the measured shifts of 27 sites. How well it ranks similar crystals hasn't been tested.", "Spin–orbit coupling is left out, which can move the gradients at and beside In and Sn. In our tests it moved some heavy elements' by next to nothing, and Bi's in Bi₂Se₃ by over half."], "values": {"sites": {"Sn": {"isomer_shift_mm_per_s": 2.25, "quadrupole_splitting_mm_per_s": 0.9, "Vzz_1e21_V_per_m2": -10.2, "asymmetry": 0.61, "Vzz_axis": "along b"}}}, "structure": {"cell": {"a": 5.67, "b": 9.212, "c": 9.447}, "sites": [["Pd", "8f", 0.25, 0.25, 0.25], ["In", "8h", 0, 0.1618, 0], ["Sn", "8i", 0, 0, 0.3408]], "relaxed_in": "r²SCAN", "starting_structure": "a calculated one, made by putting other elements into a structure from the Materials Project or the Crystallography Open Database and relaxing it with the learned potential PET-OMat"}, "ground_state": {"method": "r²SCAN", "program": "dft", "energy_above_hull_meV_per_atom": 70, "magnetic_order": "none"}, "notes_on_the_results": {"notes": ["By Löwdin's projections, Sn's valence shell holds 1.47 s and 2.44 p electrons, of which the p orbital along the axis of Vzz holds 0.92 electrons, and the two across it 0.76 each on average. These counts move charge from anions to cations, so they compare only between sites with like neighbours, and to about 0.03 electron. In our tests an imbalance of under 0.2 electron followed the gradient poorly. In a few test crystals an s electron was worth about +3.6 mm/s of shift, and a p electron −0.4.", "The remaining notes are on the crystal's structure and ground state.", "The crystal lies 70 meV per atom above another structure of this formula, one from Alexandria in space group F-43m."]}, "run_times": {"this_property": ["r²SCAN single point with electric field gradients, 2 runs (6 atoms): 8 s (12×12×12 k-mesh) and 15 s (15×15×15 k-mesh) on 16 vCPUs (AMD EPYC).", "r²SCAN single point (6 atoms, 9×9×9 k-mesh): 23 s on 4 vCPUs (Intel Xeon).", "Together these used 7.7 vCPU-minutes."]}}